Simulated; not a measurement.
{"film": "amorphous Ga–Zn oxide (Ga:Zn = 1:5)", "defect": "an oxygen vacancy", "method": "Plane-wave PAW DFT in VASP 6.6.1, with the potentials In_d, Ga_d_GW, Zn, O and H, at 450 eV, in a periodic amorphous cell of about 72 metal atoms, made self-consistent at the one k-point (¼, ¼, ¼). Each run begins with a rough one in PBEsol, which in a charged cell gives a BRMIX warning, as it starts from neutral atoms. Every run is a single point at a structure that r²SCAN relaxed in our DFT code, in a cell that a learned potential had quenched. A defect's structure is a minimum from a search about one site. It needn't be the lowest there, nor its charge the stable one. The cell has one defect for about 100 O, and a uniform background cancels any charge. Its O are matched to the perfect film's by the least movement, which also names any vacant site, and a distance from the defect is from the nearest of that site and its H. r²SCAN and LAK are meta-GGAs, and HSE06 is a screened hybrid. A quadrupole coupling, as NMR sees it, is C_Q = eQV_zz/h, where V_zz is the largest principal value in size of the electric field gradient at the nucleus, with the atoms at rest and no spin. η is that tensor's asymmetry, from 0 to 1, and near 1 the sign of C_Q means little. Q is 2.85783 for ²H, −25.58 for ¹⁷O, 772 for ¹¹⁵In, 107 for ⁷¹Ga and 122 for ⁶⁷Zn, in mb (Pyykkö, Mol. Phys. 116, 1328, 2018), the last good to 8%. The cores are frozen, so their polarisation is left out. The atoms described are any H, any hydroxyl's O, the nearest metal to any H on metal and, where electrons are trapped, the nearby metal or pair of metals whose spheres gain most s electrons in r²SCAN. Beside an H, those must also match the metals that hold the electrons in our DFT code. If that leaves no O or no metal, the most changed one is added, which is that within 4 Å whose 1s level the defect moves most, up or down. In, Ga and Zn count as bonded to O within 2.65, 2.35 and 2.5 Å, and to H within 2.45, 2.2 and 2.25, and H to O within 1.3.", "film's_making": "The film is modelled by 7 cubic, periodic and stoichiometric cells of 150 atoms, with no surface and no hydrogen of their own. A learned potential cooled each from a melt, at 30 K/ps from 1,900 to 700 K, at no pressure. Most compositions were cooled more slowly, but those like this one then tend to crystallise. 1 more of this film's cells was dropped for beginning to crystallise. r²SCAN relaxed the cells to zero pressure, though a cube keeps a shear stress of about 1 GPa, and aged them: it put a vacancy (neutral, and +2) or a proton at each O, or a hydride beside each metal atom, relaxed, undid that and relaxed again, and kept any form that was over 0.04 eV lower with no O–O or metal–metal bond. A wider search can still find lower ones. A sputtered or ALD film isn't made so, and its structure may differ.", "known_errors": "Against PySCF's r²SCAN with all electrons in 11 small molecules, the gradients at In, Ga and Zn were on average 10 to 12% too small with the usual potentials, and 2 to 4% with semicore ones, which free the next s and p shells. With either they were about 4% too small at O, and 3% too large at H. In four cells of amorphous InGaZnO₄, semicore potentials raised In's by 10%, Ga's by 9% and Zn's by 4%. No value here is corrected for that. In five defects' cells with the usual potentials, a cutoff of 600 eV or four k-points moved an element's in r²SCAN by under 1% on average. No larger cell was tried, and no second code has repeated a film.", "lab_check": "Against seven measured couplings of Zn, Ga and O in crystalline oxides and hydroxides, r²SCAN's median miss was 20%, which misses our bar of 15%, LAK's 20% and HSE06's 18%. r²SCAN's were 20 to 26% too small at three Ga, 43% at the one Zn, and up to 17% too large at three O. With semicore potentials, which we tried afterwards, its median miss was 18%. We found none at In or H, or in a film.", "series": "Quadrupole couplings: oxygen vacancies in amorphous Ga–Zn oxide (Ga:Zn = 1:5)", "cell": {"name": "cell 7, site 113", "atoms_with_no_defect": "Ga12 Zn60 O78", "side_Å": 12.29, "film's_density_g/cm³": 5.27}, "charge": "0", "metals_about_the_vacant_site_in_the_perfect_film": "Zn5", "atoms_within_4_Å_of_the_defect_or_described_below,_by_their_numbers_in_this_cell,_xyz_in_Å": "the vacant site: 0.00 0.00 0.00; Zn 27: -1.74 0.66 -0.57; Zn 39: -0.16 -1.15 -1.57; Zn 70: 0.75 1.05 -1.62; Zn 54: 0.74 -2.04 1.01; Zn 24: -0.47 0.78 2.44; O 86: -0.77 2.29 -1.27; O 107: -0.30 -1.13 2.51; O 105: -0.36 -2.72 -0.47; O 116: -1.99 -0.25 -2.30; Zn 12: 0.19 3.12 0.20; O 119: 0.58 2.36 2.01; O 113: 2.54 -1.36 1.29; Zn 49: 3.16 0.06 0.08; O 126: 2.60 1.47 -1.19; O 131: -3.37 1.15 0.29; O 79: 1.16 -1.76 -2.89; O 94: 1.20 1.28 -3.55; Zn 52: -2.06 -2.05 2.71", "about_this_form": ["In r²SCAN this form's highest filled level lies 0.3 to 0.7 eV under the conduction edge. ", "The perfect film here is a lower form of the cell, to which the search for this defect led."], "nuclei": [{"nucleus": "¹⁷O of atom 105", "is": "the most changed O within 4 Å", "neighbours_(and_how_many_O_each_metal_has)": "Zn at 1.93 Å (3 O), Zn at 1.97 Å (4 O), Zn at 2.01 Å (4 O), Zn at 2.02 Å (4 O)", "from_the_defect_Å": 2.79, "in_the_perfect_film": "Zn at 1.93 Å (4 O), Zn at 1.97 Å (4 O), Zn at 1.99 Å (4 O), Zn at 2.02 Å (5 O)", "moved_from_there_Å": 0.05, "in_the_perfect_film_in_r²SCAN": {"C_Q_MHz": -2.96, "η": 0.56}, "C_Q_MHz": {"r²SCAN": -3.35, "LAK": -3.24, "HSE06": -3.42}, "η": {"r²SCAN": 0.74, "LAK": 0.67, "HSE06": 0.72}}, {"nucleus": "⁶⁷Zn of atom 39", "is": "a metal with a share of the trapped electrons", "neighbours": "O at 1.93, 1.97 and 2.16 Å; nearest metal Zn at 2.38 Å", "from_the_defect_Å": 1.95, "in_the_perfect_film": "O at 1.93, 1.94, 1.97 and 2.18 Å; nearest metal Zn at 2.65 Å", "moved_from_there_Å": 0.28, "s_electrons_gained_in_r²SCAN": 0.07, "in_the_perfect_film_in_r²SCAN": {"C_Q_MHz": 30.2, "η": 0.16}, "C_Q_MHz": {"r²SCAN": 23.2, "LAK": 23.4, "HSE06": 23.6}, "η": {"r²SCAN": 0.46, "LAK": 0.47, "HSE06": 0.46}}, {"nucleus": "⁶⁷Zn of atom 70", "is": "a metal with a share of the trapped electrons", "neighbours": "O at 1.95, 1.99 and 1.99 Å; nearest metal Zn at 2.38 Å", "from_the_defect_Å": 2.07, "in_the_perfect_film": "O at 1.93, 1.97, 2.00 and 2.04 Å; nearest metal Zn at 2.65 Å", "moved_from_there_Å": 0.12, "s_electrons_gained_in_r²SCAN": 0.06, "in_the_perfect_film_in_r²SCAN": {"C_Q_MHz": 27.1, "η": 0.45}, "C_Q_MHz": {"r²SCAN": -14.6, "LAK": -14.9, "HSE06": -15.4}, "η": {"r²SCAN": 0.75, "LAK": 0.79, "HSE06": 0.8}}], "other_atoms_within_4_Å": {"columns": "the atom (and its neighbours), its distance from the defect in Å, C_Q in MHz in the perfect film in r²SCAN, the same here in r²SCAN, LAK and HSE06, and η here in r²SCAN", "rows": ["Zn 27 (3 O, was 4 O) 1.94 -24.8 20.7 20.4 -20.9 0.93", "Zn 54 (4 O, was 5 O) 2.40 -14.5 -16.9 -17.4 -18.0 0.63", "Zn 24 (3 O, was 4 O) 2.60 36.5 49.9 50.8 50.6 0.23", "O 86 (GaZn3) 2.73 -2.97 -3.16 -3.01 -3.24 0.34", "O 107 (GaZn3) 2.77 -4.15 -3.41 -3.29 -3.52 0.29", "O 116 (Zn4) 3.05 -3.42 -2.69 -2.48 -2.68 0.72", "Zn 12 (4 O) 3.13 20.8 20.2 20.6 20.3 0.11", "O 119 (Zn4) 3.15 -0.85 -1.13 -1.07 -1.15 0.75", "O 113 (Zn4) 3.16 -3.03 -2.92 -2.79 -2.98 0.81", "Zn 49 (4 O) 3.16 35.9 34.9 35.5 35.0 0.17", "O 126 (Zn4) 3.21 2.79 3.07 2.91 3.13 0.24", "O 131 (Zn4) 3.57 3.08 3.00 2.88 3.08 0.69", "O 79 (Zn4) 3.58 -3.20 -2.59 -2.56 -2.64 0.58", "O 94 (Zn4) 3.96 2.06 -2.15 -2.04 -2.22 0.89", "Zn 52 (4 O) 3.98 -16.4 24.1 24.6 25.2 0.96"]}, "run_times": ["r²SCAN ground state, with core levels and field gradients, in VASP, 2 runs (149 to 150 atoms): 416 to 450 s each on 16 vCPUs (AMD EPYC, Intel Xeon).", "LAK ground state, with core levels and field gradients, in VASP (149 atoms): 579 s on 16 vCPUs (AMD EPYC).", "HSE06 ground state, with core levels and field gradients, in VASP (149 atoms): 2,978 s on 16 vCPUs (Intel Xeon)."]}